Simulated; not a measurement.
{"formula": "KP", "space_group": "P2_12_12_1", "property": "band gap under pressure", "method": {"name": "r²SCAN+rVV10, from cells of slightly less and more volume with the shape and atoms relaxed, at 0 K", "program": "dft", "known_error": "In our tests of r²SCAN on nine mostly stiff crystals without moments, the gap's dE/d ln V was on average 1.0 eV from the measured one and its dE/dP 7 meV per GPa, though a soft crystal's error per GPa can be many times that."}, "notes": ["The remaining notes are on the crystal's structure and ground state.", "The gap in r²SCAN+rVV10 is typically 20 to 30% too narrow, by our tests."], "caution": "The crystal's structure or ground state is in some doubt; see the notes after the results.", "structure": {"cell": {"a": 6.002, "b": 6.465, "c": 11.217}, "sites": [["K", "4a", 0.0995, 0.1185, 0.4146], ["K", "4a", 0.1697, 0.3409, 0.7782], ["P", "4a", 0.0932, 0.5796, 0.5278], ["P", "4a", 0.1705, 0.186, 0.1032]], "relaxed_in": "r²SCAN+rVV10", "starting_structure": "a measured one from the Crystallography Open Database"}, "values": {"gap_slope_with_pressure_meV_per_GPa": 62.5, "gap_slope_with_log_volume_eV": -1.42, "least_direct_gap_slope_with_log_volume_eV": -1.42, "hydrostatic_bulk_modulus_GPa": 22.8}, "ground_state": {"method": "r²SCAN+rVV10", "program": "dft", "energy_above_hull_meV_per_atom": 0, "band_gap_eV": 1.37, "magnetic_order": "none"}, "notes_on_the_results": {"notes": ["With 2% less and more volume (steps of 0.02 in ln V), and the shape and atoms relaxed, the pressure changes by +0.48 and −0.43 GPa, which is a bulk modulus of 22.8 GPa. Each 1% of volume changes a by 0.20%, b by 0.41% and c by 0.40%.", "The r²SCAN+rVV10 gap changes by +28 meV when squeezed and by −29 meV when stretched, so dE/d ln V is −1.42 eV and dE/dP is 62.5 meV per GPa.", "The gap stays direct, so the least direct gap has nearly the same slope.", "The remaining notes are on the crystal's structure and ground state.", "Only estimates put some other structures of this formula higher, so one may still be lower. They rest partly on stored DFT results in the DFT code's r²SCAN, shifted by a fit to the scale of the DFT code's r²SCAN+rVV10, and partly on a structure that a learned potential relaxed, and DFT didn't."]}, "run_times": {"this_property": ["r²SCAN+rVV10 relaxation in a fixed cell, 6 runs (16 atoms, 90 k-points): from 13 s (1 step) to 29 s (4 steps) on 16 vCPUs (AMD EPYC), summing to 2.2 min.", "r²SCAN+rVV10 single point with band energies, 3 runs (16 atoms, 24 k-points, bands at 28 k-points): 10 to 14 s each on 16 vCPUs (AMD EPYC), summing to 36 s.", "Together these used 45 vCPU-minutes."]}}